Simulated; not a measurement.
{"formula": "Y12Fe3In2", "space_group": "I4/mmm", "property": "electric field gradients and quadrupole couplings", "method": {"name": "r²SCAN", "program": "dft", "known_error": "In our tests on 74 crystals, none a known magnet or with a U, 83 quadrupole couplings lay typically 10% from the measured ones, but small ones can be far off, and in four salts with nearly degenerate d orbitals Fe's Mössbauer splittings were mostly 1.6 to 3 times too large."}, "notes": ["The gradients are for atoms at rest. Vzz is the tensor's principal value of largest size. A coupling is the size of eQVzz/h, for the isotope's tabulated quadrupole moment Q (Stone, IAEA, INDC(NDS)-0833, 2021). A site's number counts its element's sites in the structure's order.", "Spin–orbit coupling is left out, which can move the gradients at and beside In. In our tests it moved some heavy elements' by next to nothing, and Bi's in Bi₂Se₃ by over half.", "The remaining notes are on the crystal's structure and ground state.", "r²SCAN puts the magnetic metals Cr, Fe and Co too low in energy beside many of their compounds, so one that has been made can seem unstable, most of all where that element is among its competing phases.", "r²SCAN can give a metal moments that are too large, or that the real one lacks, and can choose the wrong order."], "caution": "Some of these results are doubtful; see the notes after them.", "values": {"sites": {"Y1": {"Vzz_1e21_V_per_m2": 4.1, "asymmetry": 0.95}, "Y2": {"Vzz_1e21_V_per_m2": -6.88, "asymmetry": 0.43}, "Fe1": {"Vzz_1e21_V_per_m2": -8.28, "asymmetry": 0.04}, "Fe2": {"Vzz_1e21_V_per_m2": 3.03, "asymmetry": 0.83}, "In": {"Vzz_1e21_V_per_m2": -11.8, "asymmetry": 0.04, "Vzz_axis": "at right angles to c", "isotope": "115In", "quadrupole_coupling_size_MHz": 220, "highest_NQR_line_MHz": 36.6}}}, "structure": {"cell": {"a": 9.766, "c": 9.84}, "sites": [["Y", "8h", 0.308, 0.308, 0], ["Y", "16n", 0, 0.243, 0.1938], ["Fe", "2a", 0, 0, 0], ["Fe", "4e", 0, 0, 0.3818], ["In", "4c", 0, 0.5, 0]], "relaxed_in": "r²SCAN", "starting_structure": "a guess, made by putting other elements into another crystal's structure, and relaxing or resizing it with learned potentials"}, "ground_state": {"method": "r²SCAN", "program": "dft", "energy_above_hull_meV_per_atom": 37, "magnetic_order": "antiferromagnetic"}, "notes_on_the_results": {"notes": ["Among the atoms of In, Vzz lies along 2 different directions.", "By Löwdin's projections, In's p orbital along the axis of Vzz holds 1.01 electrons, and the two across it 0.94 each on average. These counts move charge from anions to cations, so they compare only between sites with like neighbours, and to about 0.03 electron. In our tests an imbalance of under 0.2 electron followed the gradient poorly.", "At Y1, Y2, Fe1 and Fe2, a coarser mesh of k-points may change the gradient by up to a quarter, or by 0.04 × 10²¹ V/m² where it is small.", "The gradients are those of the magnetic state, whose order, uneven filling of the orbitals or slight distortion can give a site a gradient or an asymmetry that the structure's symmetry forbids. Where it makes a site's atoms differ, the largest is given. Vzz runs from +3.15 to +4.10 at Y1. An NQR line leaves out the hyperfine field of that order, which would split it.", "Where the asymmetry is near 1, Vzz's sign and axis say little.", "The remaining notes are on the crystal's structure and ground state.", "In its magnetic order, a distortion strains the crystal by up to 0.4% and shifts atoms by up to 0.01 Å, which is averaged out in the structure that is given."]}, "run_times": {"this_property": ["r²SCAN single point with electric field gradients, 2 runs (34 atoms, spin-polarised): 1.9 min (63 k-points) and 2.0 min (108 k-points) on 16 vCPUs (Intel Xeon).", "r²SCAN single point (34 atoms, 96 k-points, spin-polarised): 3.2 min on 16 vCPUs (Intel Xeon).", "Together these used 1.9 vCPU-hours."]}}